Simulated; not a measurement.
{"formula": "SrAg2NiF6", "space_group": "P2_1/c", "property": "dielectric response", "method": {"name": "r²SCAN+U (U = 2.4 eV on Ni) finite displacements for the vibrations and the Born charges, by forces and Berry phases, and HSE06 perturbation theory for the electronic permittivity, at 0 K, in its magnetic order", "program": "dft", "known_error": "In our tests of this method on magnetic insulators in which HSE06 gave a value, most of them with a U, the electronic permittivity was typically 5% from the measured one (12 crystals, whose mean errors reached 10%), and the static one typically 7% (15, many measured at room temperature, whose mean errors reached 21%)."}, "notes": ["Perturbation theory here doesn't take r²SCAN with spin, so the electronic permittivity is HSE06's, on the same structure.", "The indices and the reflectance, at normal incidence, hold well below the gap and above the vibrations, and the polarisability is by Clausius and Mossotti's relation. A single permittivity is a mean over directions, and the single index and the reflectance follow from the mean electronic permittivity. The principal indices are listed lowest first, and the birefringence is their spread.", "Tensors have x along a and y in the plane of a and b, and a Born tensor is that of the atom at its site's listed position, with a row for each direction of the field. An element's sites are numbered in the structure's order.", "The listed frequencies are harmonic, at Γ and transverse, with each degenerate set given once. Stability away from Γ wasn't calculated.", "The remaining notes are on the crystal's structure and ground state.", "In our tests on five chlorides and bromides, the gap in r²SCAN with a U was up to 1.5 eV too narrow. We have tested no fluoride, whose gap may be several eV too narrow.", "r²SCAN+U can choose the wrong magnetic order, or give one to a crystal that really has none."], "caution": "The crystal's structure or ground state is in some doubt; see the notes after the results.", "structure": {"cell": {"a": 5.79, "b": 5.989, "c": 10.022, "beta": 123.95}, "sites": [["Ag", "4e", 0.2725, 0.059, 0.7518], ["Sr", "2a", 0, 0, 0], ["Ni", "2d", 0.5, 0, 0.5], ["F", "4e", 0.1535, 0.0567, 0.277], ["F", "4e", 0.2845, 0.6786, 0.0626], ["F", "4e", 0.4025, 0.2217, 0.072]], "relaxed_in": "r²SCAN+U (U = 2.4 eV on Ni)", "starting_structure": "a calculated one from the Alexandria database"}, "values": {"static_permittivity": 8.48, "electronic_permittivity": 2.52, "ionic_permittivity": 5.96, "refractive_index": 1.59, "principal_refractive_indices": [1.58, 1.589, 1.592], "birefringence": 0.012, "reflectance_below_the_gap": 0.052, "electronic_polarisability_Å3_per_formula_unit": 11.6, "static_permittivity_tensor": [[7.51, 0, 0.29], [0, 7.63, 0], [0.29, 0, 10.3]], "electronic_permittivity_tensor": [[2.53, 0, 0], [0, 2.53, 0], [0, 0, 2.5]], "born_charges_e": [{"site": "Ag", "mean": 1.33, "tensor": [[1.36, -0.08, -0.03], [-0.02, 1.43, 0.08], [-0.01, 0.08, 1.2]]}, {"site": "Sr", "mean": 2.57, "tensor": [[2.57, -0.09, 0.12], [-0.05, 2.57, 0.13], [0.07, 0.13, 2.58]]}, {"site": "Ni", "mean": 2.11, "tensor": [[2.09, -0.07, -0.04], [-0.1, 2.12, -0.11], [-0.1, -0.08, 2.13]]}, {"site": "F1", "mean": -1.21, "tensor": [[-1.18, -0.15, -0.11], [-0.19, -1.05, 0.04], [-0.1, 0.04, -1.41]]}, {"site": "F2", "mean": -1.23, "tensor": [[-1.31, 0.18, 0.02], [0.2, -1.31, 0.03], [0.04, 0.03, -1.06]]}, {"site": "F3", "mean": -1.23, "tensor": [[-1.19, -0.15, 0.07], [-0.17, -1.41, 0.12], [0.08, 0.14, -1.08]]}], "infrared_active_frequencies_cm-1": [46, 58, 63, 68, 83, 85, 87, 98, 108, 130, 133, 136, 149, 155, 174, 183, 187, 193, 200, 231, 247, 256, 259, 276, 281, 286, 321, 360, 368, 382, 382, 414, 416], "permittivity_that_each_adds": [0.01, 0.27, 0.77, 0.25, 0.01, 0.34, 0.0, 0.21, 0.0, 0.11, 0.45, 0.04, 0.78, 0.41, 0.19, 0.16, 0.08, 0.16, 0.1, 0.19, 0.16, 0.1, 0.26, 0.24, 0.0, 0.02, 0.0, 0.21, 0.0, 0.06, 0.21, 0.12, 0.05], "other_optical_frequencies_cm-1": [53, 55, 66, 71, 75, 84, 98, 98, 123, 124, 175, 179, 220, 235, 248, 251, 265, 302, 326, 344, 349, 373, 455, 457], "highest_polar_longitudinal_frequency_cm-1": 467}, "ground_state": {"method": "r²SCAN+U", "program": "dft", "energy_above_hull_meV_per_atom": 62, "magnetic_order": "ferromagnetic", "kind_of_order_is_decided_in_this_method": false}, "notes_on_the_results": {"notes": ["Of the 5.96 that the ions add to the mean permittivity, 0.78 comes from the vibration at 149 cm⁻¹ (kinetic energy 63% F and 26% Sr) and 0.77 from that at 63 cm⁻¹ (41% F, 36% Sr and 15% Ni). The lowest vibration that adds 0.1 or more is at 58 cm⁻¹ (62% Ag, 22% Sr and 13% F), and adds 0.27. The polar vibrations' mean frequency, weighted by what each adds and taken over inverse squares, is 106 cm⁻¹.", "The lowest optical vibration's kinetic energy is 66% Ag and 19% F, and the highest one's 100% F.", "The structure's symmetry forbids piezoelectricity.", "For comparison, the crystal was relaxed again and calculated wholly in PBEsol, with a U of 6.2 eV on Ni. Its volume there is 1.0% smaller. Its gap on the k-mesh is then 1.84 eV. That gives a mean electronic permittivity of 2.92 and a static one of 9.57, with the lowest vibration at 45 cm⁻¹. That relaxation, and any run in PBEsol with phonons or Berry phases, count in this record's times, but not in its values.", "The remaining notes are on the crystal's structure and ground state.", "The magnetic order is undecided, since the lowest states are too close to rank with confidence."]}, "run_times": {"this_property": ["r²SCAN+U finite-difference Γ-point phonons with their ground state (20 atoms, 60 k-points, spin-polarised): 14 min on 16 vCPUs (Intel Xeon).", "r²SCAN+U single point with Berry-phase polarisation, 31 runs (20 atoms, 100 k-points, spin-polarised): 35 to 94 s each on 16 vCPUs (Intel Xeon), summing to 30 min.", "HSE06 single point (20 atoms, 18 k-points, spin-polarised): 59 s on 16 vCPUs (Intel Xeon).", "HSE06 DFPT permittivity and Born charges with their ground state (20 atoms, 18 k-points, further k-points of its own for the field's response, spin-polarised): 7.5 min on 32 vCPUs (Intel Xeon).", "PBEsol+U single point (20 atoms, 36 k-points, spin-polarised): 33 s on 4 vCPUs (Intel Xeon).", "PBEsol+U single point (20 atoms, 140 k-points, spin-polarised): 25 s on 16 vCPUs (Intel Xeon).", "PBEsol+U relaxation (20 atoms, 36 k-points, spin-polarised, 5 steps): 12 s on 16 vCPUs (Intel Xeon).", "PBEsol+U single point with band energies, 2 runs (20 atoms, 140 k-points, spin-polarised): 17 s (bands at 97 k-points) and 17 s (bands at 20 k-points) on 16 vCPUs.", "PBEsol+U DFPT Γ-point phonons, permittivity and Born charges with their ground state (20 atoms, 60 k-points, further k-points of its own for the field's response, spin-polarised): 4.4 min on 16 vCPUs (Intel Xeon).", "Together these used 18 vCPU-hours."]}}